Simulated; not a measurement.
{"formula": "Sr2CuRuO6", "space_group": "I4/m", "property": "a calculation that gave no result", "of": {"calculation": "magnetocrystalline anisotropy", "settings": {"functional": "r2SCAN", "self-consistent": false}}, "method": {"name": "magnetocrystalline anisotropy, for the crystal as relaxed in r²SCAN+U (U = 3 eV on Cu)", "program": "dft"}, "notes": ["The remaining notes are on the crystal's structure and ground state.", "r²SCAN+U can choose the wrong magnetic order, or give one to a crystal that really has none."], "caution": "The crystal's structure or ground state is in some doubt; see the notes after the results.", "structure": {"cell": {"a": 5.344, "c": 8.506}, "sites": [["Sr", "4d", 0, 0.5, 0.25], ["Cu", "2a", 0, 0, 0], ["Ru", "2b", 0, 0, 0.5], ["O", "4e", 0, 0, 0.2728], ["O", "8h", 0.1992, 0.3076, 0]], "relaxed_in": "r²SCAN+U (U = 3 eV on Cu)", "starting_structure": "a calculated one from the Open Quantum Materials Database"}, "ground_state": {"method": "r²SCAN+U", "program": "dft", "energy_above_hull_meV_per_atom": 15, "magnetic_order": "ferrimagnetic"}, "notes_on_the_results": {"notes": ["The anisotropy is not settled, since the spins' response to spin–orbit coupling comes out unstable. An unstable response may be the method's fault, or the calculated collinear order may be no minimum.", "The remaining notes are on the crystal's structure and ground state.", "The crystal's relaxation began in space group P-1 with 10 atoms in the primitive cell, and ended within 0.03 Å of the higher symmetry of space group I4/m.", "The crystal comes out as a metal with its U, which suits insulators: a U favours moments, and an order of charges or orbitals that would open a gap can be missed.", "The ground state leaves out spin–orbit coupling, which is strong on Ru, and can change or remove the moments, and with them the order and any gap."]}, "run_times": {"this_calculation": ["r²SCAN single point with force-theorem magnetic anisotropy, stopped by an error, 3 runs (10 atoms, 7×7×7 k-mesh, spin-polarised): 47 to 86 s each on 16 vCPUs (AMD EPYC), summing to 3.1 min."]}}